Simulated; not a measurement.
{"formula": "BaBiGaO4", "space_group": "P2_1/m", "property": "band gap under pressure", "method": {"name": "r²SCAN, from cells of slightly less and more volume with the shape and atoms relaxed, at 0 K", "program": "dft", "known_error": "In our tests of r²SCAN on nine mostly stiff crystals without moments, the gap's dE/d ln V was on average 1.0 eV from the measured one and its dE/dP 7 meV per GPa, though a soft crystal's error per GPa can be many times that."}, "notes": ["The slopes leave out spin–orbit coupling, which can change them.", "The remaining notes are on the crystal's structure and ground state.", "With spin–orbit coupling a gap in r²SCAN is usually too narrow, so it needn't be nearer the real one than the gap without."], "caution": "Some of these results are doubtful; see the notes after them.", "structure": {"cell": {"a": 6.38, "b": 5.848, "c": 7.489, "beta": 115.08}, "sites": [["Ba", "2e", 0.2052, 0.25, 0.4677], ["Bi", "2e", 0.3069, 0.25, 0.0352], ["Ga", "2e", 0.78, 0.25, 0.7963], ["O", "2e", 0.9565, 0.25, 0.6596], ["O", "2e", 0.9906, 0.25, 0.061], ["O", "4f", 0.4229, 0.5044, 0.2578]], "relaxed_in": "r²SCAN", "starting_structure": "a calculated one from the Alexandria database"}, "values": {"gap_slope_with_pressure_meV_per_GPa": -16.7, "gap_slope_with_log_volume_eV": 0.64, "least_direct_gap_slope_with_log_volume_eV": 1.1, "hydrostatic_bulk_modulus_GPa": 38.3}, "ground_state": {"method": "r²SCAN", "program": "dft", "energy_above_hull_meV_per_atom": 70, "band_gap_eV": 3.34, "band_gap_with_spin_orbit_eV": 3.2, "magnetic_order": "none"}, "notes_on_the_results": {"notes": ["With 2% less and more volume (steps of 0.02 in ln V), and the shape and atoms relaxed, the pressure changes by +0.80 and −0.74 GPa, which is a bulk modulus of 38.3 GPa. Each 1% of volume changes a by 0.73%, b by 0.14% and c by 0.21%, and the angles too.", "The r²SCAN gap changes by −12 meV when squeezed and by +13 meV when stretched, so dE/d ln V is 0.64 eV and dE/dP is −16.7 meV per GPa.", "The least direct gap changes by −22 meV when squeezed and by +22 meV when stretched, so its dE/d ln V is 1.10 eV and its dE/dP is −28.7 meV per GPa.", "A slope of under 1 eV in the volume is within the method's error, so even its sign is unsure.", "The remaining notes are on the crystal's structure and ground state.", "Without spin–orbit coupling, a wide gap in r²SCAN of an oxide of Bi is typically within about 10% of the measured edge of absorption."]}, "run_times": {"this_property": ["r²SCAN relaxation in a fixed cell, 9 runs (14 atoms, 160 k-points): from 14 s (3 steps) to 27 s (6 steps) on 16 vCPUs (AMD EPYC), summing to 2.9 min.", "r²SCAN single point with band energies, 3 runs (14 atoms, 36 k-points, bands at 64 k-points): 8 to 10 s each on 16 vCPUs (AMD EPYC), summing to 27 s.", "Together these used 53 vCPU-minutes."]}}